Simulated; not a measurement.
{"series": "Loss of SMe2 from MMe3(SMe2) as a neutral molecule, in the gas", "what_changes": "the central atom, M", "about": "These values are gathered from the members' own records, and the series may have further members that aren't given here. A pair of members is compared in the methods that have both. The methods disagree on it if two put it in opposite orders, each by more than any stated margin, and it's otherwise too close to tell if one is within that margin. Signs are counted likewise. A percentage is null where the mean size is within the margin. Agreement between methods doesn't show that they're right.", "quantities": [{"quantity": "the reaction's enthalpy at 298 K, in kJ/mol", "methods_and_checks": ["Single points, in Gaussian bases, on PBE0-D3(BJ) structures, with shared vibrational and spin–orbit terms. CCSD(T) is in a triple-zeta basis, with MP2's correction to quadruple zeta. A member may never have been made. The check that follows covers only the members that are marked as within it. On 25 measured binding enthalpies of neutral ligands (mostly CO on transition metals, and amines and ethers on group 13), ωB97M-V is off by a mean of 13 kJ/mol (12%), and misses the marks that were set beforehand."], "members": [{"member": "AuMe3(SMe2)", "note": "It's within the check.", "ωB97M-V": 118.3, "PBE0-D3(BJ)": 120.7, "r²SCAN-D4": 120.6, "ωB97M(2)": 125.5, "CCSD(T)": 116.9}, {"member": "BMe3(SMe2)", "note": "It's within the check.", "ωB97M-V": 30.3, "PBE0-D3(BJ)": 40.1, "r²SCAN-D4": 35.3, "ωB97M(2)": 33.8, "CCSD(T)": 35.5}, {"member": "AlMe3(SMe2)", "note": "It's within the check.", "ωB97M-V": 70.3, "PBE0-D3(BJ)": 76.2, "r²SCAN-D4": 75.5, "ωB97M(2)": 70.0, "CCSD(T)": 71.6}, {"member": "GaMe3(SMe2)", "note": "It's within the check.", "ωB97M-V": 53.6, "PBE0-D3(BJ)": 57.3, "r²SCAN-D4": 58.7, "ωB97M(2)": 55.8, "CCSD(T)": 56.6}, {"member": "InMe3(SMe2)", "note": "It's within the check.", "ωB97M-V": 54.0, "PBE0-D3(BJ)": 55.3, "r²SCAN-D4": 56.7, "ωB97M(2)": 55.3, "CCSD(T)": 55.4}], "agreement": {"margin": 4.0, "all methods": {"on_each_member's_sign": {"agree": 5, "disagree": 0}, "on_each_pair's_order": {"agree": 9, "disagree": 0, "too_close_to_tell": 1}}, "PBE0-D3(BJ) against ωB97M-V": {"on_each_member's_sign": {"agree": 5, "disagree": 0}, "on_each_pair's_order": {"agree": 9, "disagree": 0, "too_close_to_tell": 1}, "mean_difference": 4.62, "mean_absolute_difference_as_percent_of_the_mean_size": 7.1, "mean_absolute_difference_in_changes_between_members_as_percent_of_their_mean_size": 10.6}, "r²SCAN-D4 against ωB97M-V": {"on_each_member's_sign": {"agree": 5, "disagree": 0}, "on_each_pair's_order": {"agree": 9, "disagree": 0, "too_close_to_tell": 1}, "mean_difference": 4.06, "mean_absolute_difference_as_percent_of_the_mean_size": 6.2, "mean_absolute_difference_in_changes_between_members_as_percent_of_their_mean_size": 4.3}, "ωB97M(2) against ωB97M-V": {"on_each_member's_sign": {"agree": 5, "disagree": 0}, "on_each_pair's_order": {"agree": 9, "disagree": 0, "too_close_to_tell": 1}, "mean_difference": 2.78, "mean_absolute_difference_as_percent_of_the_mean_size": 4.4, "mean_absolute_difference_in_changes_between_members_as_percent_of_their_mean_size": 8.9}, "CCSD(T) against ωB97M-V": {"on_each_member's_sign": {"agree": 5, "disagree": 0}, "on_each_pair's_order": {"agree": 9, "disagree": 0, "too_close_to_tell": 1}, "mean_difference": 1.9, "mean_absolute_difference_as_percent_of_the_mean_size": 3.8, "mean_absolute_difference_in_changes_between_members_as_percent_of_their_mean_size": 7.7}}}, {"quantity": "the length of the bond that breaks, in Å", "methods_and_checks": ["Relaxed in PBE0-D3(BJ), in the DFT code. On 33 measured gas-phase bond lengths, PBE0-D3(BJ) is off by a mean of 0.009 Å (0.5%), and passes the marks that were set beforehand."], "members": [{"member": "AuMe3(SMe2)", "PBE0-D3(BJ)": 2.4}, {"member": "BMe3(SMe2)", "PBE0-D3(BJ)": 2.051}, {"member": "AlMe3(SMe2)", "PBE0-D3(BJ)": 2.493}, {"member": "GaMe3(SMe2)", "PBE0-D3(BJ)": 2.568}, {"member": "InMe3(SMe2)", "PBE0-D3(BJ)": 2.789}]}]}